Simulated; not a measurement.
{"formula": "Ca4Nb2O9", "space_group": "P1", "property": "effective masses", "method": {"name": "r²SCAN without spin–orbit coupling or phonons, as the bare bands' conductivity masses, averaged over each edge's carriers at 300 K", "program": "The DFT code and BoltzTraP2 26.3.1", "known_error": "We have no test on bands as narrow as its holes', whose masses depend strongly on the functional, and whose real carriers often hop as small polarons, while in our tests the electrons' masses of 12 semiconductors were 8% off HSE06's."}, "notes": ["A carrier's mass is the harmonic mean over directions.", "The distance to the next band is the least at one k-point, among the states within 0.1 eV of the edge.", "Values are capped at 50 mₑ. A heavier mass is only rough, and the interpolation's noise can make it far too light.", "The calculated cell is nearly 3 copies of a smaller one. That folds the bands, so the next band can be the same one, brought from another wavevector.", "The remaining notes are on the crystal's structure and ground state.", "In a wide-gap oxide of Ti, V, Nb, Ta, Mo or W, the gap in r²SCAN is typically 0 to 15% below the measured edge of absorption, by our tests."], "caution": "The crystal's structure or ground state is in some doubt; see the notes after the results.", "structure": {"cell": {"a": 7.99, "b": 9.755, "c": 11.318, "alpha": 72.41, "beta": 88.57, "gamma": 67.22}, "sites": [["Ca", "1a", 0, 0, 0], ["Ca", "1a", 0.0021, 0.0016, 0.5005], ["Ca", "1a", 0.0559, 0.3667, 0.3838], ["Ca", "1a", 0.1301, 0.316, 0.9272], ["Ca", "1a", 0.2255, 0.0132, 0.7352], ["Ca", "1a", 0.2985, 0.9614, 0.2669], ["Ca", "1a", 0.3274, 0.343, 0.6665], ["Ca", "1a", 0.3809, 0.6962, 0.0716], ["Ca", "1a", 0.4679, 0.6488, 0.5947], ["Ca", "1a", 0.5349, 0.3571, 0.4083], ["Ca", "1a", 0.6242, 0.3002, 0.9338], ["Ca", "1a", 0.6722, 0.6622, 0.3375], ["Ca", "1a", 0.7024, 0.0384, 0.7245], ["Ca", "1a", 0.7797, 0.9852, 0.2654], ["Ca", "1a", 0.8768, 0.6755, 0.0753], ["Ca", "1a", 0.9401, 0.6417, 0.6176], ["Nb", "1a", 0.1552, 0.672, 0.3437], ["Nb", "1a", 0.1662, 0.6864, 0.8328], ["Nb", "1a", 0.3243, 0.3414, 0.1566], ["Nb", "1a", 0.4873, 0.016, 0.4933], ["Nb", "1a", 0.5052, 0.998, 0.9979], ["Nb", "1a", 0.6776, 0.661, 0.8392], ["Nb", "1a", 0.8314, 0.3188, 0.1695], ["Nb", "1a", 0.8454, 0.3302, 0.6593], ["O", "1a", 0.0113, 0.7958, 0.4376], ["O", "1a", 0.0176, 0.8755, 0.7147], ["O", "1a", 0.0482, 0.3588, 0.7267], ["O", "1a", 0.0635, 0.3945, 0.1531], ["O", "1a", 0.0899, 0.7538, 0.9758], ["O", "1a", 0.1386, 0.844, 0.1952], ["O", "1a", 0.2219, 0.4641, 0.4646], ["O", "1a", 0.2442, 0.573, 0.7144], ["O", "1a", 0.2688, 0.008, 0.9416], ["O", "1a", 0.308, 0.923, 0.5305], ["O", "1a", 0.3172, 0.4535, 0.985], ["O", "1a", 0.3225, 0.5009, 0.2236], ["O", "1a", 0.3492, 0.1991, 0.3499], ["O", "1a", 0.3628, 0.1485, 0.11], ["O", "1a", 0.3831, 0.7333, 0.8356], ["O", "1a", 0.3961, 0.6618, 0.3913], ["O", "1a", 0.4123, 0.1112, 0.6262], ["O", "1a", 0.4576, 0.1934, 0.8636], ["O", "1a", 0.5291, 0.8193, 0.1443], ["O", "1a", 0.5876, 0.8922, 0.3823], ["O", "1a", 0.6018, 0.3456, 0.6107], ["O", "1a", 0.6184, 0.2665, 0.1735], ["O", "1a", 0.6407, 0.8582, 0.9002], ["O", "1a", 0.6505, 0.7997, 0.6687], ["O", "1a", 0.6792, 0.497, 0.7837], ["O", "1a", 0.6875, 0.5482, 0.0223], ["O", "1a", 0.6962, 0.0741, 0.4899], ["O", "1a", 0.7271, 0.0044, 0.0607], ["O", "1a", 0.7562, 0.4311, 0.2901], ["O", "1a", 0.7762, 0.5409, 0.5396], ["O", "1a", 0.8571, 0.1588, 0.806], ["O", "1a", 0.9127, 0.2455, 0.0298], ["O", "1a", 0.9413, 0.6056, 0.8548], ["O", "1a", 0.9487, 0.6474, 0.2752], ["O", "1a", 0.984, 0.1286, 0.2885], ["O", "1a", 0.9886, 0.2083, 0.5643]], "relaxed_in": "r²SCAN", "starting_structure": "a calculated one from the Materials Project"}, "values": {"electron_mass_mₑ": 2.0, "electron_masses_by_direction_mₑ": {"at 7° from a": 0.89, "at 9° from [01−1]": 2.5, "at 19° from [1−1−1]": "over 50"}, "electron_density_of_states_mass_mₑ": 3.2, "effective_density_of_conduction_states_at_300_K_per_cm3": 1.4e+20, "distance_to_the_next_conduction_band_eV": 0.38, "hole_mass_mₑ": 4.3, "hole_masses_by_direction_mₑ": {"at 3° from [1−11]": 1.9, "at 10° from [110]": 8.6, "at 10° from [1−1−1]": 16}, "hole_density_of_states_mass_mₑ": 4.1, "effective_density_of_valence_states_at_300_K_per_cm3": 2.1e+20, "distance_to_the_next_valence_band_eV": 0.05}, "ground_state": {"method": "r²SCAN", "program": "dft", "energy_above_hull_meV_per_atom": 23, "magnetic_order": "none"}, "notes_on_the_results": {"notes": ["Electrons: 0.89 mₑ at 7° from a, 2.51 at 9° from [01−1] and 220 at 19° from [1−1−1], with a harmonic mean of 1.96. Their density-of-states mass, with all bands and valleys, is 3.20 mₑ. At the edge's own wavevector, the next band lies 0.52 eV higher. Among the states within 0.1 eV of the edge, that vertical distance falls to about 0.38 eV.", "The remaining notes are on the crystal's structure and ground state.", "The crystal lies 23 meV per atom above another structure of this formula, one from the Materials Project in space group P2_1/c."]}, "run_times": {"this_property": ["r²SCAN single point with band energies, 5 runs (60 atoms, 18 k-points): from 64 s (bands at 42 k-points) to 7.5 min (bands at 320 k-points) on 16 vCPUs (AMD EPYC), summing to 23 min.", "BoltzTraP2, band interpolation and Boltzmann transport (60 atoms, 12 bands, 554 irreducible k-points): 8 s on 4 vCPUs (AMD EPYC).", "Together these used 6.3 vCPU-hours."]}}